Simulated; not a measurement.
{"formula": "Ag5(AsO4)Se", "space_group": "P4/nmm", "property": "relaxed structure and formation energy", "method": {"name": "r²SCAN", "program": "dft", "known_error": "On oxides and halides in our tests, it missed measured formation enthalpies by 0.07 eV per atom and volumes by 1% on average. Its competing phases and elements may have used any of our builds. Put on one zero, their energies agreed within 0.13 meV per atom in nine of ten, but about one magnetic run in fifty ended in another state."}, "notes": ["A learned potential took the relaxation's first steps, and DFT finished it. No distortion of lower symmetry was looked for, except any that an order of spins or orbitals brings, so the crystal may be unstable against one.", "The hull is built from a list of measured and predicted phases of these elements, in the same method. Most of those were relaxed by a learned potential and then loosely by DFT, which in a few left the potential's cell as it was.", "In our tests the cohesive energies of 22 transition metals missed by 0.4 eV per atom on average, and a compound carries its elements' errors in proportion.", "A label such as Ag1 counts that element's sites, in the structure's order.", "Our list of phases has no other structure of this formula, so none was compared.", "r²SCAN puts Cu's and Ag's filled d levels too high, so such a compound's gap is typically 0.8 to 1.5 eV too narrow, and can close."], "caution": "Some of these results are doubtful; see the notes after them.", "structure": {"origin_choice": 2, "cell": {"a": 7.018, "c": 7.299}, "sites": [["Ag", "2c", 0.25, 0.25, 0.0299], ["Ag", "8j", 0.0346, 0.0346, 0.3056], ["As", "2a", 0.75, 0.25, 0], ["O", "8i", 0.25, 0.5525, 0.8654], ["Se", "2c", 0.25, 0.25, 0.5016]], "relaxed_in": "r²SCAN", "before_relaxation": {"source": "a guess, made by putting other elements into another crystal's structure, and relaxing or resizing it with learned potentials", "space_group": "P4/nmm", "origin_choice": 2, "cell": {"a": 7.004, "c": 7.348}, "sites": [["Ag", "2c", 0.25, 0.25, 0.031], ["Ag", "8j", 0.0339, 0.0339, 0.307], ["As", "2a", 0.75, 0.25, 0], ["O", "8i", 0.25, 0.5525, 0.8655], ["Se", "2c", 0.25, 0.25, 0.5014]]}}, "values": {"formation_energy_eV_per_atom": -0.62, "energy_above_hull_meV_per_atom": 0, "cohesive_energy_eV_per_atom": 3.45, "band_gap_eV": 0.38, "gap_is_direct": false, "least_direct_gap_eV": 0.75, "density_g_per_cm3": 7.0, "volume_Å3_per_atom": 16.34, "magnetic_order": "none", "dimensions_of_bonding": 3, "is_polar": false, "nearest_neighbours_Å": {"As–O": 1.7, "Ag–O": 2.36, "Ag–Se": 2.57}, "neighbours": {"Ag1": "4 O at 2.44 Å and 4 Ag at 2.94 Å", "Ag2": "2 O at 2.36 Å, 2 Se at 2.57 and 3.16 Å and 4 Ag (1 at 2.92, 1 at 2.94 and 2 at 3.02 Å)", "As": "4 O at 1.70 Å [AsO₄ tetrahedron]", "O": "1 As at 1.70 Å and 3 Ag (2 at 2.36 and 1 at 2.44 Å)", "Se": "8 Ag (4 at 2.57 and 4 at 3.16 Å)"}, "shortest_distances_of_other_pairs_Å": {"Ag–As": 3.35}, "lowest_mixture_of_other_formulas": [{"formula": "Ag3AsO4", "space_group": "C2/c", "share_of_atoms": 0.727, "formation_energy_eV_per_atom": -0.757, "structure_is_by_analogy": true}, {"formula": "Ag2Se", "space_group": "P2_12_12_1", "share_of_atoms": 0.273, "formation_energy_eV_per_atom": -0.132, "structure_is_from": "the Materials Project"}], "energy_above_that_mixture_meV_per_atom": -33}, "notes_on_the_results": {"notes": ["With a gap as narrow as this crystal's, r²SCAN can put the wrong valley lowest, as it does in Ge.", "Through its 4 O, Ag1 shares edges with 4 Ag, and corners with 4 As. Through its 2 O and 2 Se, Ag2 shares edges with 4 Ag, and corners with 10 Ag (Ag–Se–Ag 72 to 173°) and 2 As. Through its 4 O, As shares corners with 12 Ag.", "The formation energy is relative to fcc Ag, black As (not its usual form), O₂ molecules and trigonal Se.", "The relaxed crystal is itself among the listed phases, one built by analogy with a form of Ag₅PO₄Se.", "No moments survive from a start with parallel spins.", "The band gap is indirect, from M to Γ. The least direct gap lies at Γ."]}, "run_times": {"relaxation_and_ground_state": ["The learned potential PET-MAD, first guess at the structure, which DFT may not use (22 atoms): 11 s on 4 vCPUs (Intel Xeon).", "r²SCAN single point (22 atoms, 36 k-points, spin-polarised): 27 s on 4 vCPUs (AMD EPYC).", "r²SCAN relaxation (22 atoms, 48 k-points, 5 steps): 12 s on 16 vCPUs (AMD EPYC).", "r²SCAN single point, 4 runs (22 atoms): from 11 s (36 k-points, light settings) to 22 s (128 k-points) on 4 vCPUs (AMD EPYC), summing to 70 s.", "r²SCAN single point with band energies (22 atoms, 108 k-points, bands at 58 k-points): 17 s on 16 vCPUs (AMD EPYC).", "r²SCAN single point with band energies (22 atoms, 108 k-points, bands at 6 k-points): 27 s on 4 vCPUs (AMD EPYC).", "Together these used 17 vCPU-minutes."]}}